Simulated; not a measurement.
{"formula": "K2RhO3", "space_group": "P6_3/mcm", "property": "relaxed structure and formation energy", "method": {"name": "r²SCAN", "program": "dft", "known_error": "On oxides and halides in our tests, it missed measured formation enthalpies by 0.07 eV per atom and volumes by 1% on average. Its competing phases and elements may have used any of our builds. Put on one zero, their energies agreed within 0.13 meV per atom in nine of ten, but about one magnetic run in fifty ended in another state."}, "notes": ["A learned potential took the relaxation's first steps, and DFT finished it. No distortion of lower symmetry was looked for, except any that an order of spins or orbitals brings, so the crystal may be unstable against one.", "The hull is built from a list of measured and predicted phases of these elements, in the same method. Most of those were relaxed by a learned potential and then loosely by DFT, which in a few left the potential's cell as it was.", "In our tests the cohesive energies of 22 transition metals missed by 0.4 eV per atom on average, and a compound carries its elements' errors in proportion.", "The formation energy is relative to bcc K, fcc Rh and O₂ molecules.", "Its gap is called direct or indirect in the zone of the magnetic cell, which is twice as large as the crystal's primitive cell and folds its bands.", "The calculation leaves out spin–orbit coupling, which is strong on Rh, and can change or remove the moments, and with them the order and any gap.", "r²SCAN can choose the wrong magnetic order, or give one to a crystal that really has none."], "caution": "Some of these results are doubtful; see the notes after them.", "structure": {"cell": {"a": 5.956, "c": 5.643}, "sites": [["K", "4d", "1/3", "2/3", 0], ["Rh", "2b", 0, 0, 0], ["O", "6g", 0.2454, 0, 0.25]], "relaxed_in": "r²SCAN", "before_relaxation": {"source": "a guess, made by putting other elements into another crystal's structure, and relaxing or resizing it with learned potentials", "space_group": "P6_3/mcm", "cell": {"a": 5.955, "c": 5.659}, "sites": [["K", "4d", "1/3", "2/3", 0], ["Rh", "2b", 0, 0, 0], ["O", "6g", 0.2448, 0, 0.25]]}}, "values": {"formation_energy_eV_per_atom": -1.289, "energy_above_hull_meV_per_atom": 2, "cohesive_energy_eV_per_atom": 3.9, "band_gap_eV": 0.37, "gap_is_direct": true, "least_direct_gap_eV": 0.37, "density_g_per_cm3": 4.39, "volume_Å3_per_atom": 14.45, "magnetic_order": "antiferromagnetic", "kind_of_order_is_decided_in_this_method": true, "net_moment_μB_per_formula_unit": 0.0, "dimensions_of_bonding": 3, "is_polar": false, "nearest_neighbours_Å": {"Rh–O": 2.03, "K–O": 2.69}, "neighbours": {"K": "6 O at 2.69 Å", "Rh": "6 O at 2.03 Å [RhO₆ octahedron, angles 77 to 103°]", "O": "2 Rh at 2.03 Å (88° apart) and 4 K at 2.69 Å"}, "shortest_distances_of_other_pairs_Å": {"K–K": 2.82, "Rh–Rh": 2.82, "K–Rh": 3.44}, "lowest_mixture_of_other_formulas": [{"formula": "K3Rh2O6", "space_group": "R-3", "share_of_atoms": 0.458, "formation_energy_eV_per_atom": -1.263, "structure_is_by_analogy": true}, {"formula": "K4RhO4", "space_group": "C2/m", "share_of_atoms": 0.375, "formation_energy_eV_per_atom": -1.33, "structure_is_by_analogy": true}, {"formula": "KRhO2", "space_group": "R-3m", "share_of_atoms": 0.167, "formation_energy_eV_per_atom": -1.278, "structure_is_by_analogy": true}], "energy_above_that_mixture_meV_per_atom": 2}, "notes_on_the_results": {"notes": ["Through its 6 O, Rh shares faces with 2 Rh. That count leaves out K.", "Learned potentials relaxed some other structures of this formula and put them higher, and DFT didn't calculate them, so one may still be lower. The nearest is in space group C2/m, and is estimated to lie about 45 meV per atom higher.", "The relaxed crystal is itself among the listed phases, one built by analogy with a form of K₂PdO₃.", "Without a U, the gap in r²SCAN of a compound with moments on an open d shell can be several times too narrow."]}, "run_times": {"relaxation_and_ground_state": ["The learned potential PET-MAD, first guess at the structure, which DFT may not use (12 atoms): 18 s on 4 vCPUs (AMD EPYC).", "r²SCAN single point, 13 runs: from 5 s (12 atoms, 5×5×5 k-mesh, light settings) to 47 s (24 atoms, 75 k-points, spin-polarised, light settings) on 4 vCPUs (Intel Xeon), summing to 4.7 min.", "r²SCAN single point, 7 runs (spin-polarised): from 7 s (12 atoms, 10×10×10 k-mesh) to 36 s (24 atoms, 500 k-points) on 16 vCPUs, summing to 2.1 min.", "r²SCAN relaxation, 4 runs (spin-polarised): from 12 s (12 atoms, 7×7×7 k-mesh, 6 steps) to 25 s (24 atoms, 500 k-points, 4 steps) on 16 vCPUs, summing to 84 s.", "r²SCAN single point (12 atoms, 5×5×5 k-mesh, spin-polarised, light settings): 1.7 min on 4 vCPUs (Intel Xeon).", "r²SCAN single point with band energies, 2 runs (24 atoms, 500 k-points, spin-polarised): 41 s (bands at 21 k-points) and 74 s (bands at 58 k-points) on 16 vCPUs (Intel Xeon).", "Together these used 1.9 vCPU-hours."]}}